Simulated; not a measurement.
{"formula": "Na10YbSn12", "space_group": "I-43m", "property": "Mössbauer parameters", "of": {"nucleus": "119Sn"}, "method": {"name": "r²SCAN", "program": "dft", "known_error": "In our tests its isomer shifts missed 27 measured ones by 0.12 mm/s on average, and its splittings were typically a quarter off, and too large for tin(II)."}, "notes": ["The parameters are for atoms at rest. Velocities are for the γ ray of 23.87 keV. The splitting has the sign of eQVzz, for the excited level's tabulated quadrupole moment Q of −132 mb (Stone, IAEA, INDC(NDS)-0833, 2021).", "The isomer shift is against CaSnO₃ or SnO₂, from the density at the nucleus by a straight line that is fitted to the measured shifts of 27 sites. How well it ranks similar crystals hasn't been tested.", "Spin–orbit coupling is left out, which can move the gradients at and beside Yb and Sn. In our tests it moved some heavy elements' by next to nothing, and Bi's in Bi₂Se₃ by over half.", "The remaining notes are on the crystal's structure and ground state.", "r²SCAN binds trivalent Yb too weakly, by about 0.6 eV for each Yb atom beyond its usual error, and divalent YbCl₂ by 0.4, in our tests against measurement. It also puts Yb's filled 4f levels too high, which narrows the gap of a compound of divalent Yb or closes it.", "The ground state's band edges weren't searched for again with spin–orbit coupling, so its gap with that may be too wide. The ground state's two gaps alone don't show whether spin–orbit coupling has inverted the bands.", "With spin–orbit coupling a gap in r²SCAN is usually too narrow, unless the bands are inverted, so it needn't be nearer the real one than the gap without."], "values": {"sites": {"Sn": {"isomer_shift_mm_per_s": 2.26, "quadrupole_splitting_mm_per_s": 0.79, "Vzz_1e21_V_per_m2": -8.87, "asymmetry": 0.67, "Vzz_axis": "at 57° to its shortest bond (to Sn)"}}}, "structure": {"cell": {"a": 11.194}, "sites": [["Na", "8c", 0.1941, 0.1941, 0.1941], ["Na", "12d", 0.25, 0.5, 0], ["Yb", "2a", 0, 0, 0], ["Sn", "24g", 0.0907, 0.0907, 0.7219]], "relaxed_in": "r²SCAN", "starting_structure": "a measured one from the Crystallography Open Database"}, "ground_state": {"method": "r²SCAN", "program": "dft", "energy_above_hull_meV_per_atom": 0, "magnetic_order": "none"}, "notes_on_the_results": {"notes": ["By Löwdin's projections, Sn's valence shell holds 1.53 s and 2.98 p electrons, of which the p orbital along the axis of Vzz holds 1.13 electrons, and the two across it 0.92 each on average. These counts move charge from anions to cations, so they compare only between sites with like neighbours, and to about 0.03 electron. In our tests such counts followed large changes of a gradient, but not always those of about 10%. In a few test crystals an s electron was worth about +3.6 mm/s of shift, and a p electron −0.4.", "The remaining notes are on the crystal's structure and ground state.", "At its size, the gap in r²SCAN is typically 20 to 40% too narrow, by our tests, and can be under half the real one."]}, "run_times": {"this_property": ["r²SCAN single point with electric field gradients (23 atoms, 4×4×4 k-mesh): 52 s on 4 vCPUs (AMD EPYC).", "r²SCAN single point (23 atoms, 4×4×4 k-mesh): 82 s on 4 vCPUs (AMD EPYC).", "Together these used 8.9 vCPU-minutes."]}}